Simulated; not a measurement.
{"formula": "CsUSeS", "space_group": "R3m", "property": "orbital make-up of the electronic states", "method": {"name": "r²SCAN+rVV10, with Löwdin's projections of the states", "program": "our DFT code", "known_error": "In our tests on 61 crystals, our DFT code and VASP agreed within 0.05 eV on a centre and 1 point on a share nine times in ten, but another choice of orbitals often changes a share by 10 to 60% of itself, and typically moves a centre by 0.1 eV, or by 0.3 for an early metal's d and 0.7 for a metal's p."}, "notes": ["Our DFT code projects the states on free atoms' orbitals, made orthogonal by Löwdin's method, and our own script averages over energy, so counts and shares are approximate.", "A shell's centre is the mean energy of the middle 80% of its filled states, over all its element's atoms, and its marks are the means around their 10% and 90% points. Its count includes its share of the bonds, so a formally empty shell has one too.", "Energies are from the Fermi level, and states are counted down to −12 eV, or −17 for Cs 5p, U 6d, Se 4p and S 3p. A shell may have gaps between its marks, so its centre is a mean and needn't be a level. Weight in a distant band can pull a mark far out, and the centre too.", "In reality the 5f states of U are much changed by spin–orbit coupling and by correlation, which are left out, so their figures are only a rough guide.", "Densities of states are of both spins, and are converged to about 5%, except beside narrow peaks and in dips. Those at the Fermi level are averaged over about 0.1 eV, so beside a steep edge they take in its tail.", "The empty d shell of Cs isn't projected on, though those of Ca, Sr and Ba are. So the other atoms' figures take in part of that weight, and can read up to about a fifth higher than they would beside one of those three.", "The rest of the states lies in shells that aren't named, such as most elements' outer s, or in no orbital, as between the atoms. Most metals' empty p shells aren't projected on, so their neighbours' counts and shares take in part of that weight.", "The d shell of U is wide enough to take in part of the neighbours' states, so its weight in the filled states and at the Fermi level can be too high.", "These states are calculated without spin–orbit coupling, which would split Cs 5p and Se 4p.", "The remaining notes are on the crystal's structure and ground state.", "A partly filled 5f shell has several states in r²SCAN, and a calculation can end in one that is up to 0.1 eV per atom above the lowest, with another gap and another ranking of the magnetic orders.", "The ground state's moments on uranium are the spins alone, without the orbital moments that spin–orbit coupling brings. The real moments on uranium, and their order, may be quite different, or they may vanish.", "r²SCAN puts the filled 5f levels of uranium too high and the empty ones too low, which can close a gap, and then makes its magnetic order unreliable.", "r²SCAN+rVV10 can give a metal moments that are too large, or that the real one lacks, and can choose the wrong order."], "caution": "The crystal's structure or ground state is in some doubt; see the notes after the results.", "values": {"filled_shells": {"Cs 5p": {"electrons_per_atom": 5.9, "centre_eV": -10.46, "lower_mark_eV": -11.0, "upper_mark_eV": -10.2}, "U 6d": {"electrons_per_atom": 2.1, "centre_eV": null, "lower_mark_eV": null, "upper_mark_eV": -1.8}, "U 5f": {"electrons_per_atom": 3.1, "centre_eV": -0.74, "lower_mark_eV": -2.7, "upper_mark_eV": -0.3}, "Se 4p": {"electrons_per_atom": 4.7, "centre_eV": -3.49, "lower_mark_eV": -4.7, "upper_mark_eV": -2.9}, "S 3p": {"electrons_per_atom": 4.7, "centre_eV": -4.01, "lower_mark_eV": -4.9, "upper_mark_eV": -3.0}}, "states_at_the_fermi_level_per_eV_per_atom": 0.11, "mean_states_per_eV_per_atom_in_ranges_from_the_fermi_level": {"−1.5 to 0 eV": 0.5, "−0.3 to 0 eV": 0.38, "0 to 0.3 eV": 0.13, "0 to 1.5 eV": 0.98}, "shares_at_the_fermi_level_percent": {"U 5f": 64, "U 6d": 18, "Se 4p": 6, "S 3p": 5, "the rest": 6}, "states_at_the_fermi_level_per_eV_per_atom_of_its_element": {"U 6d": 0.084, "U 5f": 0.29, "Se 4p": 0.027, "S 3p": 0.024}}, "structure": {"cell": {"a": 4.194, "c": 25.001}, "sites": [["Cs", "3a", 0, 0, 0], ["U", "3a", 0, 0, 0.1737], ["Se", "3a", 0, 0, 0.773], ["S", "3a", 0, 0, 0.5669]], "relaxed_in": "r²SCAN+rVV10", "starting_structure": "a calculated one from the Alexandria database"}, "ground_state": {"method": "r²SCAN+rVV10", "program": "our DFT code", "energy_above_hull_meV_per_atom": 21, "magnetic_order": "ferromagnetic", "kind_of_order_is_decided_in_this_method": false}, "notes_on_the_results": {"notes": ["Part of U 6d lies far down, among the s bands, which pull its lower mark down to −13.6 eV, and can pull its centre too, which comes out at −5.07 eV, so neither is given as a value.", "Within 1.5 eV of the Fermi level the density of states, per eV and atom and averaged over about 0.1 eV, is highest (2.37) at +1.40 eV. Unaveraged, it is under 0.002, as in a gap or a very light band, from about −2.63 to −0.88 eV.", "The remaining notes are on the crystal's structure and ground state.", "The magnetic order is undecided, since the lowest states are too close to rank with confidence.", "The ground state's bands, in r²SCAN+rVV10, touch or overlap only slightly, and that functional can close a real gap.", "Spin–orbit coupling takes the ground state's density of states at the Fermi level from 0.11 to 0.14 per eV per atom."]}, "run_times": {"this_property": ["Our DFT code, r²SCAN+rVV10 single point with density of states (4 atoms, 10×10×10 k-mesh, 18×18×18 k-mesh for the density of states, spin-polarised): 40 s on 16 vCPUs (AMD EPYC)."]}}